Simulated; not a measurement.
{"formula": "NaBaIrH6", "space_group": "F-43m", "property": "electric field gradients and quadrupole couplings", "method": {"name": "r²SCAN", "program": "dft", "known_error": "In our tests on 74 crystals, 83 quadrupole couplings of various elements lay typically 10% from the measured ones, and within 25% four times in five, though small ones can be far off."}, "notes": ["The gradients are for atoms at rest. Vzz is the tensor's principal value of largest size. A coupling is the size of eQVzz/h, for the isotope's tabulated quadrupole moment Q (Stone, IAEA, INDC(NDS)-0833, 2021).", "Spin–orbit coupling is left out, which can move the gradients at and beside Ir. In our tests it moved some heavy elements' by next to nothing, and Bi's in Bi₂Se₃ by over half.", "Our tests had no ²H.", "The remaining notes are on the crystal's structure and ground state.", "The gap in r²SCAN is typically 20 to 30% too narrow, by our tests.", "With spin–orbit coupling a gap in r²SCAN is usually too narrow, so it needn't be nearer the real one than the gap without."], "values": {"sites": {"Na": {"Vzz_1e21_V_per_m2": 0.0}, "Ba": {"Vzz_1e21_V_per_m2": 0.0}, "Ir": {"Vzz_1e21_V_per_m2": 0.0}, "H": {"Vzz_1e21_V_per_m2": 1.17, "asymmetry": 0.17, "Vzz_axis": "along ⟨100⟩ (towards a neighbouring Ir)", "isotope": "2H", "quadrupole_coupling_size_MHz": 0.081, "highest_NQR_line_MHz": 0.064}}}, "structure": {"cell": {"a": 7.789}, "sites": [["Na", "4a", 0, 0, 0], ["Ba", "4b", 0.5, 0.5, 0.5], ["Ir", "4c", 0.25, 0.25, 0.25], ["H", "24g", 0.0351, 0.25, 0.25]], "relaxed_in": "r²SCAN", "starting_structure": "a calculated one from the Materials Project"}, "ground_state": {"method": "r²SCAN", "program": "dft", "energy_above_hull_meV_per_atom": 0, "magnetic_order": "none"}, "run_times": {"this_property": ["r²SCAN single point with electric field gradients (9 atoms, 7×7×7 k-mesh): 6 s on 4 vCPUs (AMD EPYC)."]}}